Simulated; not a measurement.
{"formula": "Dy2Zn(SO4)2(TeO3)2", "space_group": "P-1", "property": "band gap", "method": {"name": "HSE06, without phonons or spin–orbit coupling, but for the values that name the coupling", "program": "our DFT code"}, "notes": ["Real 4f levels can lie within the gap, and absorb light below it.", "Coordinates of k are in the reciprocal axes of the conventional cell.", "The remaining notes are on the crystal's structure and ground state.", "Dy is calculated as trivalent, with its 4f electrons held in the core, so their moment and levels are left out. Its PAW file is pslibrary's, regenerated with an added f projector that was set by agreement with VASP.", "The ground state's values with spin–orbit coupling are our DFT code's without it, plus the changes that VASP finds in r²SCAN, since our DFT code can't add it with our PAW files that hold 4f electrons in the core."], "structure": {"cell": {"a": 5.246, "b": 7.798, "c": 8.077, "alpha": 64.27, "beta": 73.23, "gamma": 85.52}, "sites": [["Dy", "2i", 0.0782, 0.2515, 0.5175], ["Zn", "1a", 0, 0, 0], ["Te", "2i", 0.4843, 0.7264, 0.1616], ["S", "2i", 0.2394, 0.7534, 0.7491], ["O", "2i", 0.1079, 0.5911, 0.7524], ["O", "2i", 0.1323, 0.7705, 0.9302], ["O", "2i", 0.1784, 0.924, 0.587], ["O", "2i", 0.2491, 0.5601, 0.395], ["O", "2i", 0.2489, 0.9231, 0.1676], ["O", "2i", 0.2789, 0.1937, 0.7473], ["O", "2i", 0.4708, 0.2675, 0.2861]], "relaxed_in": "r²SCAN", "starting_structure": "a calculated one from the Materials Project"}, "values": {"band_gap_eV": 5.83, "gap_type": "indirect", "valence_top_at": "zone-boundary point k = (0, 0, 0.5)", "conduction_bottom_at": "zone-boundary point k = (0.5, −0.5, 0)", "least_direct_gap_eV": 5.96, "least_direct_gap_at": "zone-boundary point k = (0.5, 0, 0.5)", "band_gap_with_spin_orbit_eV": 5.79, "least_direct_gap_with_spin_orbit_eV": 5.91}, "ground_state": {"method": "r²SCAN", "program": "our DFT code", "energy_above_hull_meV_per_atom": 0, "band_gap_eV": 4.59, "band_gap_with_spin_orbit_eV": 4.54, "magnetic_order_without_4f_moments": "none"}, "notes_on_the_results": {"notes": ["The gap with spin–orbit coupling is HSE06's, less the 0.04 eV that the coupling takes from the gap in VASP's r²SCAN on this structure. That is only an estimate. The least direct gap with it is estimated in the same way. The coupling can't be added in our DFT code, since our PAW files with 4f electrons in the core are only scalar-relativistic."], "on_the_method": {"known_error": "In our tests on crystals other than halides to which it gave 4 to 6 eV, HSE06 missed 14 measured band gaps by 0.4 eV on average, nearly always too narrow, and 28 edges of absorption by as much, either way."}}, "run_times": {"this_property": ["Our DFT code, HSE06 single point with band energies (21 atoms, 24 k-points, bands at 5 k-points): 2.6 min on 16 vCPUs (AMD EPYC)."]}}